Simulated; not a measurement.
{"formula": "Ba8EuB6N12", "space_group": "Pm-3m", "property": "magnetocrystalline anisotropy and orbital moments", "method": {"name": "r²SCAN with spin–orbit coupling, by second variation with a local stand-in for r²SCAN's exchange–correlation kernel in the spins' response", "program": "dft", "known_error": "We haven't tested its orbital moments against measurements."}, "notes": ["These values belong to the calculated collinear order, which may well not be the real one, and another order would have others.", "The crystal and its order are cubic, so to second order in the coupling no direction is favoured. The fourth-order constant that is left isn't calculated.", "Orbital moments are means over a site's atoms, within atomic spheres, in second variation, and positive where parallel to the atom's spin.", "The finest k-mesh has 32 points, with 268 empty bands and a smearing of 0.05 eV.", "The remaining notes are on the crystal's structure and ground state.", "r²SCAN can make the volume of a compound of divalent Eu 5% too small.", "r²SCAN puts europium's filled 4f states too high, so the real gap may be much wider than r²SCAN's.", "r²SCAN can choose the wrong magnetic order, or give one to a crystal that really has none."], "caution": "The crystal's structure or ground state is in some doubt; see the notes after the results.", "values": {"anisotropy_constant_MJ_per_m3": null, "spin_magnetisation_T": 0.16, "orbital_moments_μB": {"spins along a": {"Eu": -0.074}}}, "structure": {"cell": {"a": 7.956}, "sites": [["Ba", "8g", 0.2619, 0.2619, 0.2619], ["Eu", "1a", 0, 0, 0], ["B", "3c", 0, 0.5, 0.5], ["B", "3d", 0.5, 0, 0], ["N", "6e", 0.3299, 0, 0], ["N", "6f", 0.1683, 0.5, 0.5]], "relaxed_in": "r²SCAN", "starting_structure": "a calculated one from the Materials Project"}, "ground_state": {"method": "r²SCAN", "program": "dft", "energy_above_hull_meV_per_atom": 0, "magnetic_order": "ferromagnetic", "kind_of_order_is_decided_in_this_method": false}, "notes_on_the_results": {"notes": ["Spin–orbit coupling is added to the collinear state by second variation. In r²SCAN the spin moments within atomic spheres are Eu 6.72 μB. Without spin–orbit coupling, and on a rough k-mesh, the gap is about 0.6 eV.", "The remaining notes are on the crystal's structure and ground state.", "The magnetic order is undecided, since the lowest states are too close to rank with confidence. The spins lie 8.0 Å or more apart and hardly couple, so they would be paramagnetic at all but the lowest temperatures."]}, "run_times": {"this_property": ["r²SCAN single point with force-theorem magnetic anisotropy (27 atoms, 32 k-points, spin-polarised): 2.2 min on 4 vCPUs (Intel Xeon)."]}}